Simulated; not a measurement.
{"formula": "K4Al3Si3O12", "space_group": "P-43n", "property": "band gap", "method": {"name": "HSE06, without phonons or spin–orbit coupling", "program": "dft", "known_error": "We have no test on such magnets, and in our tests on 44 magnetic insulators of 3d metals HSE06 missed the measured gap by 0.7 eV on average."}, "notes": ["The remaining notes are on the crystal's structure and ground state.", "r²SCAN can choose the wrong magnetic order, or give one to a crystal that really has none."], "structure": {"cell": {"a": 9.272}, "sites": [["K", "8e", 0.1849, 0.1849, 0.1849], ["Al", "6c", 0.25, 0.5, 0], ["Si", "6d", 0.25, 0, 0.5], ["O", "24i", 0.0227, 0.3558, 0.6536]], "relaxed_in": "r²SCAN", "starting_structure": "a calculated one from the Materials Project"}, "values": {"band_gap_eV": 0.73, "gap_type": "indirect", "valence_top_at": "R", "conduction_bottom_at": "X", "least_direct_gap_eV": 0.91, "least_direct_gap_at": "X"}, "ground_state": {"method": "r²SCAN", "program": "dft", "energy_above_hull_meV_per_atom": 15, "band_gap_eV": 0.66, "magnetic_order": "antiferromagnetic"}, "notes_on_the_results": {"notes": ["The remaining notes are on the crystal's structure and ground state.", "Each spin is spread over several atoms or lies between them. The spin density's absolute value adds up to 0.89 μB per formula unit, and the moments within atomic spheres, without their signs, to 0.05. The state that counts as parallel spins has a net moment of 1.00 μB per formula unit."]}, "run_times": {"this_property": ["HSE06 single point with band energies (44 atoms, 3×3×3 k-mesh, bands at 3 k-points, spin-polarised): 2.1 min on 32 vCPUs (Intel Xeon)."]}}